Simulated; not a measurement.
{"property": "formation energy and charge levels of a defect in a 2D semiconductor or insulator", "host": "monolayer SnSe₂ (1T)", "formula": "SnSe2", "defect": "I on a site of Se", "symbol": "I_Se", "series": ["Atoms on a site of Se, in monolayer SnSe₂, with what is put in changing", "Monolayers with I on the site of an anion, with the host changing"], "method": "Plane-wave PAW DFT in our DFT code, on a free-standing monolayer that repeats only in its plane, with no symmetry and no vibrations. r²SCAN+rVV10 made 52 rough relaxations in a cell of 36 sites at one k-point, from different sites, remade bonds, random moves and net spins, and from the lowest neutral shapes among 120 relaxations in a learned potential. The search had no starts from the learned potential PET-MAD. In 3,051 other cases its starts gave a neutral form over 0.1 eV (4% of a typical gap) below the other first starts' in 1.0%, and such a form of another defect in 2.4%. That test covered only neutral states. r²SCAN+rVV10 relaxed the lowest few at each charge in the main cell of 108 sites at Γ, and HSE06, which has no dispersion here, relaxed the lowest few of those, and each charge's shape at the next. r²SCAN+rVV10 also tried HSE06's lowest. rev-vdW-DF2 relaxed only r²SCAN+rVV10's lowest, or failing that HSE06's. Each of these three functionals has its own lattice, which is held. Forces were brought under 0.025 eV/Å. The charges from −2 to +2 were tried. The screened hybrid is a single point on HSE06's structure. It is r²SCAN with a share of exact exchange that follows the sheet's calculated screening, from 10% at short range to 100% at long range. Spin–orbit coupling is only in the values that name it, which are single points with any moment along the normal. Each listed charge's lowest state in the main cell was tested by our DFT code's search for lower electronic states. A charged cell is corrected to a lone defect by our own form of the dielectric-slab correction (after Komsa and others, Phys. Rev. X 4, 031044), with r²SCAN+rVV10's static polarisabilities and the far atoms' potentials.", "lab_check_and_known_error": "This kind missed its lab check for levels, sites and ionisation energies, and passed it for the type of doping. The levels were measured by tunnelling in Mo and W dichalcogenides on substrates, while these sheets are free, and are themselves uncertain by 0.1 to 0.35 eV. With spin–orbit shifts added, HSE06's one-electron levels missed 21 measured depths by 0.30 eV on average (14% of the gap, against a mark of 10%), mostly by being shallower, and ordered 87% of clearly different pairs rightly. Its charge transition levels missed 12 by 0.29 eV (15%), the screened hybrid's by 0.27 (14%), and both ordered only 55% rightly. HSE06 had the measured type of doping in 24 of 26 cases, and the site, shape or spin in 10 of 14, some of them measured on thicker crystals, and two hosts' ionisation energies missed by 3% on average. Before doubtful measurements were set aside those were 25 of 29, 10 of 15 and, for three hosts, 6%. No formation energy was checked against a measurement. In r²SCAN+rVV10, and mostly in Mo and W dichalcogenides, a cell about twice as large moved formation energies and levels by 0.02 eV on average (under 1% of the mean energy or gap), though a shallow carrier's can move by 0.2. In that functional VASP repeated 49 formation energies to 0.02 eV on average (0.7% of their mean size), and 99 levels to under 0.01 eV (0.3% of the gap). In 59 cases from across this kind, a search with three times the starts found an HSE06 state that was over 0.1 eV lower (4% of a typical gap) at 10 of 195 charges, by up to 0.85 eV, though at none in a Mo or W dichalcogenide.", "definitions": "A defect counts as named while its guests stay near their sites and no other atom leaves its own by most of a bond. Other defects of the same atoms, such as swaps, weren't searched in full. Charge transition levels are thermodynamic, between the lowest shapes and spins found at each charge, and include the weakly screened energy of charging a sheet in vacuum. Of the band gaps, only the screened hybrid's and G₀W₀'s have that energy too, so a level just beyond another method's edge (a negative depth) can be inside a free sheet's gap. The screened hybrid's depths can be a few tenths of an eV too large, as its gap is mostly wider than G₀W₀'s and lacks spin–orbit coupling. A substrate or a dielectric would narrow the gap, and make donors and acceptors shallower. A carrier spreads over the cell if its mean weight on the outer half of the atoms is over 60% of that on all. A charge that is only such a carrier isn't counted, and a method that doesn't hold a charge has no value for its levels. A defect that is positive at mid-gap acts as a donor, and one that is negative as an acceptor, while a neutral one may still be a deep trap. There two charges are given where a level lies within 0.1 eV, and a neutral defect's spread carrier counts as given up. The screening length is 2π times the in-plane polarisability. One-electron levels are Kohn–Sham eigenvalues above that method's valence band, aligned by the far atoms with no charge correction. They're among the ten bands on either side of the last filled one, less those that spread over the cell. Without spin or spin–orbit coupling each holds two electrons. HSE06's solid reservoirs have r²SCAN+rVV10's cells, which are scaled to its own minimum unless they hold layers, chains or molecules. In a limit that is rich in one of the host's elements, the monolayer sets the other's, and no further compound is considered. A method in which the monolayer is unstable against its elements has no such limits. Heights count from the bent sheet, and nearest atoms are in Å from the defect's middle, with z along the normal. Moments are Hirshfeld's. A small v is a vacancy.", "notes": ["At the charge +2, r²SCAN+rVV10 didn't hold a further hole at the defect.", "At the charge -1, r²SCAN+rVV10 didn't hold a further electron at the defect.", "At the charge -2, r²SCAN+rVV10 didn't hold a further electron at the defect."], "host_values": {"lattice_constants_Å": {"HSE06": [3.823], "r²SCAN+rVV10": [3.815], "rev-vdW-DF2": [3.848]}, "bonds_in_HSE06_Å": {"Sn–Se": [2.7]}, "band_gap_eV": {"HSE06": 1.52, "screened hybrid": 2.36, "r²SCAN+rVV10": 1.1, "rev-vdW-DF2": 0.71, "r²SCAN+rVV10 with spin–orbit coupling": 1.08, "G₀W₀ from r²SCAN, on HSE06's structure": 2.19}, "valence_band_from_the_vacuum_eV": {"HSE06": -6.58, "screened hybrid": -7.05, "r²SCAN+rVV10": -6.34, "rev-vdW-DF2": -6.17, "r²SCAN+rVV10 with spin–orbit coupling": -6.29}, "static_screening_length_in_r²SCAN+rVV10_Å": 57.8, "carriers_trapped_by_the_perfect_sheet": {"about": "In the same cells and methods, the sheet with no defect was searched for a pair of holes or of electrons that traps itself, from joined atoms and broken bonds, and in HSE06 for a single carrier, from a few distortions. A positive depth means that they are lower trapped than in the band, and a negative one that the state is metastable. No barrier to trapping was calculated, and none of this was checked against a measurement.", "states": [{"carriers": "two holes", "structure_in_HSE06": "Of the host's atoms, these have drawn together: Se–Se from 3.82 to 2.39 Å. Of the host's atoms, these have drawn apart: Se–Sn from 2.70 to 3.85 Å (×2). The sheet bends by 0.2 Å across the cell.", "transition": "(+2/0)", "above_the_valence_band_eV": {"HSE06": -0.08, "screened hybrid": 0.24, "r²SCAN+rVV10": -0.44}}]}, "formation_energy_eV_per_formula_unit": {"HSE06": -1.22, "r²SCAN+rVV10": -1.11, "rev-vdW-DF2": -0.81}}, "formation_energy_when_neutral_eV": {"caution": "Some of these results are doubtful; see the notes after them.", "from solid I (Cmce) and solid Se (P3_121)": {"HSE06": 0.39, "r²SCAN+rVV10": 0.31, "rev-vdW-DF2": -0.01}, "on the two limits": "They are lower bounds, since a guest's own compounds with the host's elements may form first, which can raise them by several eV.", "Sn-rich, with I from solid I (Cmce)": {"HSE06": -0.22, "r²SCAN+rVV10": -0.25, "rev-vdW-DF2": -0.41}, "Se-rich, with I from solid I (Cmce)": {"HSE06": 0.39, "r²SCAN+rVV10": 0.31, "rev-vdW-DF2": -0.01}, "notes_on_the_results": {"caution": ["A carrier spreads over the cell, so this value depends on the cell's size. In r²SCAN+rVV10 it moves by +0.17 eV from Γ to the zone's boundary."]}}, "charge_with_the_Fermi_level_at_mid_gap": {"HSE06": "+1", "screened hybrid": "+1", "r²SCAN+rVV10": "+1", "rev-vdW-DF2": "+1"}, "charges_stable_within_the_gap": {"HSE06": [1, 0], "screened hybrid": [1, 0]}, "charge_transition_levels": [{"transition": "(+1/0)", "caution": "Some of these results are doubtful; see the notes after them.", "from_the_vacuum_eV": {"HSE06": -5.43, "screened hybrid": -5.45, "r²SCAN+rVV10": -5.57, "rev-vdW-DF2": -5.78, "r²SCAN+rVV10 with spin–orbit coupling": -5.56}, "above_the_valence_band_eV": {"HSE06": 1.15, "screened hybrid": 1.6, "r²SCAN+rVV10": 0.77, "rev-vdW-DF2": 0.39, "r²SCAN+rVV10 with spin–orbit coupling": 0.74}, "below_the_conduction_band_eV": {"HSE06": 0.37, "screened hybrid": 0.76, "r²SCAN+rVV10": 0.34, "rev-vdW-DF2": 0.32, "r²SCAN+rVV10 with spin–orbit coupling": 0.34}, "notes_on_the_results": {"caution": ["A carrier spreads over the cell, so this is a shallow, band-like level whose depth is mostly set by the cell's size, above all in the screened hybrid. In r²SCAN+rVV10 it moves by +0.16 eV from Γ to the zone's boundary."]}}], "agreement_of_the_methods": "HSE06, r²SCAN+rVV10 and rev-vdW-DF2 disagree on the sign of the formation energy from the elements, and span 0.40 eV, or 103% of the largest. HSE06, screened hybrid, r²SCAN+rVV10 and rev-vdW-DF2 agree on its charge at mid-gap. From the vacuum, the 4 functionals' (+1/0) levels span 0.35 eV, or 23% of HSE06's gap.", "states": [{"charge": 1, "method": "HSE06", "net_spin_μB": 0, "structure": "One I lies 0.45 Å outwards from a site of Se, with 3 Sn at 3.13 Å.", "Bader_charges_e": ["I -0.44"], "one_electron_levels_in_the_gap_eV": {"HSE06": [], "r²SCAN+rVV10 with spin–orbit coupling": []}, "charge_correction_eV": 0.56, "nearest_atoms": ["I 0.00 0.00 2.04", "Sn 0.00 -2.36 0.00", "Sn 2.04 1.18 -0.01", "Sn -2.05 1.18 -0.01", "Se -1.86 -1.07 -1.44", "Se 1.86 -1.07 -1.44", "Se 0.00 2.15 -1.44", "Se -1.94 3.32 1.58", "Se 1.94 3.32 1.58", "Se -3.85 0.03 1.58", "Se 1.90 -3.34 1.58", "Se 3.85 0.03 1.58", "Se -1.91 -3.34 1.58"]}, {"charge": 0, "method": "HSE06", "net_spin_μB": 1, "structure": "One I lies 0.45 Å outwards from a site of Se, with 3 Sn at 3.12 Å.", "largest_moments_μB": ["Sn 0.05"], "Bader_charges_e": ["I -0.45"], "electrons_spread_over_the_cell": 1, "one_electron_levels_in_the_gap_eV": {"HSE06": [], "r²SCAN+rVV10 with spin–orbit coupling": []}, "nearest_atoms": ["I 0.00 0.00 2.05", "Sn 2.05 1.19 0.02", "Sn 0.02 -2.35 0.00", "Sn -2.03 1.20 -0.01", "Se -1.85 -1.07 -1.44", "Se 1.88 -1.09 -1.44", "Se -0.01 2.18 -1.45", "Se -3.83 0.02 1.58", "Se -1.90 -3.32 1.58", "Se -1.94 3.33 1.58", "Se 1.92 -3.34 1.59", "Se 1.96 3.37 1.60", "Se 3.89 0.02 1.60"]}], "run_times": ["r²SCAN+rVV10 single point in our DFT code (36 atoms): 18 s on 4 vCPUs (AMD EPYC).", "r²SCAN+rVV10 rough relaxations of the search, up to eight in turn, in our DFT code, 15 runs (36 atoms): 40 to 1,416 s each on 4 vCPUs (AMD EPYC, AMD EPYC 9755).", "relaxations with a learned potential, and not DFT (36 atoms): 6 s on one shared H100.", "r²SCAN+rVV10 single point in our DFT code, 4 runs (108 atoms): 45 to 207 s each on 16 vCPUs (AMD EPYC, AMD EPYC 9755).", "r²SCAN+rVV10 relaxation in our DFT code, 8 runs (108 atoms): 219 to 586 s each on 16 vCPUs (AMD EPYC 9755).", "HSE06 single point in our DFT code (108 atoms): 14 s on one H200.", "HSE06 relaxation in our DFT code, 2 runs (108 atoms): 15 to 17 s each on one H100.", "HSE06 search for a lower electronic state in our DFT code, 2 runs (108 atoms): 36 to 43 s each on one H100.", "r²SCAN+rVV10 search for a lower electronic state in our DFT code, 2 runs (108 atoms): 385 to 435 s each on 16 vCPUs (AMD EPYC 9755).", "screened hybrid single point in our DFT code (108 atoms): 36 s on one H200.", "screened hybrid single point with a search for a lower electronic state in our DFT code, 2 runs (108 atoms): 50 to 154 s each on one H100.", "rev-vdW-DF2 single point in our DFT code (108 atoms): 47 s on 16 vCPUs (AMD EPYC).", "rev-vdW-DF2 relaxation with a search for a lower electronic state in our DFT code, 2 runs (108 atoms): 120 to 396 s each on 16 vCPUs (AMD EPYC 9755).", "r²SCAN+rVV10 spin–orbit single point in our DFT code (108 atoms): 14 s on one H200.", "r²SCAN+rVV10 spin–orbit single point with a search for a lower electronic state in our DFT code, 2 runs (108 atoms): 16 to 36 s each on one H100."]}